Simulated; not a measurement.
{"series": "Capture at the (+1/0) level of v_Si in SiGe, ordered as zinc blende (the real alloy is random), alone and with a neighbouring defect", "what_changes": "the neighbour", "about": "These values are gathered from the members' own records, and the series may have further members that aren't given here. A pair of members is compared in the methods that have both. The methods disagree on it if two put it in opposite orders, each by more than any stated margin, and it's otherwise too close to tell if one is within that margin. Signs are counted likewise. A percentage is null where the mean size is within the margin. Agreement between methods doesn't show that they're right.", "quantities": [{"quantity": "the level above the valence band, in eV", "methods_and_checks": ["DFT, in supercells of 120 to 224 sites, with the screened hybrid HSE06, r²SCAN with 1/ε∞ of exact exchange (DD-r²SCAN), the middle-range hybrid HISS and plain r²SCAN. Each has its own band edges and its own curves, along the line between the two charges' minima. A small v is a vacancy. HSE06's levels passed their lab check, missing 55 measured ones, mostly in Si, Ge and GaN, by 0.13 eV on average (10% of the gap), while HISS's and r²SCAN's failed it. HSE06's differences within a host missed by 0.14 eV, nearly their own mean size, its only three in oxides were about 0.4 eV too shallow, and no gate oxide or silicon nitride was checked."], "members": [{"member": "v_Si", "note": "Its own record has further notes.", "r²SCAN": 0.02}, {"member": "v_Ge–v_Si", "note": "Its own record has further notes. It's outside the gap in r²SCAN.", "r²SCAN": 0.0}, {"member": "v_Si–H_i", "note": "It's outside the gap in r²SCAN.", "DD-r²SCAN": 0.07}, {"member": "B_Ge–v_Si", "note": "Its own record has further notes. It's outside the gap in r²SCAN."}, {"member": "B_Si–v_Si", "note": "Its own record has further notes. It's outside the gap in r²SCAN."}, {"member": "C_Si–v_Si", "note": "Its own record has further notes. It's outside the gap in r²SCAN. The search for starts, in HSE06 or r²SCAN, met a state well under its own lowest C_Si–v_Si(0), at this charge or another, in which the host had rearranged further or another defect had formed. That state wasn't taken as a start.", "r²SCAN": -0.05}, {"member": "v_Si–F_i", "note": "Its own record has further notes. The search for starts, in HSE06 or r²SCAN, met a state well under its own lowest v_Si–F_i(0), at this charge or another, in which the host had rearranged further or another defect had formed. That state wasn't taken as a start.", "HSE06": 0.33, "DD-r²SCAN": 0.26}, {"member": "P_Ge–v_Si", "note": "It's outside the gap in r²SCAN.", "HSE06": 0.11}, {"member": "P_Si–v_Si", "note": "Its own record has further notes."}, {"member": "Ga_Si–v_Si", "note": "Its own record has further notes. It's outside the gap in r²SCAN."}, {"member": "Sn_Ge–v_Si", "note": "Its own record has further notes.", "DD-r²SCAN": 0.07, "r²SCAN": 0.02}, {"member": "Sb_Si–v_Si", "note": "Its own record has further notes. The search for starts, in HSE06 or r²SCAN, met a state well under its own lowest Sb_Si–v_Si(+1), at this charge or another, in which the host had rearranged further or another defect had formed. That state wasn't taken as a start. The search for starts, in HSE06 or r²SCAN, met a state well under its own lowest Sb_Si–v_Si(0), at this charge or another, in which the host had rearranged further or another defect had formed. That state wasn't taken as a start.", "HSE06": 0.25, "DD-r²SCAN": 0.22}]}, {"quantity": "the mean of the two charges' relaxation energies, in eV"}, {"quantity": "the classical barrier to capturing an electron, in eV, where the level is in the gap and the curves give one under 2.5"}, {"quantity": "the classical barrier to capturing a hole, in eV, where the level is in the gap and the curves give one under 2.5", "methods_and_checks": ["DFT, in supercells of 120 to 224 sites, with the screened hybrid HSE06, r²SCAN with 1/ε∞ of exact exchange (DD-r²SCAN), the middle-range hybrid HISS and plain r²SCAN. Each has its own band edges and its own curves, along the line between the two charges' minima. A small v is a vacancy. These missed their lab check: half of 16 in HSE06 were 0.12 to 2.3 eV where the measured activation energy is under 0.09, so a high one doesn't show that the real capture is slow."], "members": [{"member": "v_Si", "note": "Its own record has further notes. DD-r²SCAN's and HISS's rest on an extended curve.", "HSE06": 0.02, "DD-r²SCAN": 0.0}, {"member": "v_Ge–v_Si", "note": "Its own record has further notes. DD-r²SCAN's rests on an extended curve. In HISS the carrier moves to other atoms on the way to the valence band, and the curves follow it.", "HSE06": 0.01, "DD-r²SCAN": 0.01}, {"member": "v_Si–H_i", "HSE06": 0.0, "DD-r²SCAN": 0.0}, {"member": "B_Ge–v_Si", "note": "Its own record has further notes.", "HSE06": 0.0, "DD-r²SCAN": 0.0}, {"member": "B_Si–v_Si", "note": "Its own record has further notes.", "HSE06": 0.0, "DD-r²SCAN": 0.0}, {"member": "C_Si–v_Si", "note": "Its own record has further notes.", "HSE06": 0.0}, {"member": "v_Si–F_i", "note": "Its own record has further notes.", "HSE06": 0.04, "r²SCAN": 0.0}, {"member": "P_Ge–v_Si", "note": "HISS's rests on an extended curve.", "HSE06": 0.0}, {"member": "P_Si–v_Si", "note": "Its own record has further notes. HSE06's rests on an extended curve.", "HSE06": 0.01, "r²SCAN": 0.0}, {"member": "Ga_Si–v_Si", "note": "Its own record has further notes.", "HSE06": 0.0}, {"member": "Sn_Ge–v_Si", "note": "Its own record has further notes. HSE06's, DD-r²SCAN's and r²SCAN's rest on an extended curve.", "HSE06": 0.04, "DD-r²SCAN": 0.04, "r²SCAN": 0.0}, {"member": "Sb_Si–v_Si", "note": "Its own record has further notes. HISS's and r²SCAN's rest on an extended curve.", "r²SCAN": 0.01}]}]}